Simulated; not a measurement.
{"material": "Pnma Pt₂Ge₃(100) on P-3m1 PtTe₂(0001)", "family": "joints between two conductors", "design": {"substrate": "PtTe2", "film": "Pt2Ge3", "fit": 1}, "method": "One abrupt interface between two stoichiometric slabs in vacuum, at 0 K, with the film strained to the substrate. Indices are on the axes of each space group's standard setting. Each crystal was relaxed beforehand in r²SCAN+rVV10 in VASP. The learned potential PET-MAD ranked its faces and endings, and with D3 chose the arrangement, and but for magnetic metals and some other magnets set the film's thinning and inner displacements and each slab's far face, which DFT holds as they are. r²SCAN+rVV10 in our DFT code (PAW, 480 eV, dipole correction) relaxed up to 6 Å on each side of the interface, and the same atoms of each slab alone, for up to three pairs of endings. The values are those of the pair with the highest work of separation less the cost of its two cuts, which is the potential's less what the bare slabs gain in DFT. That pair's bare film is then compared, by its shape, with a table, made once beforehand, of the substrates that this library's calculations relaxed for the same cut of its face. Here the most like of them lies clearly above the lowest in a cell that tiles this one, of those with no more paired anions. So the film is also started from that lowest slab, strained to fit, and relaxed and run in the same way as the search's. It ends 0.25 J/m² lower, so the work of separation, the film's bare levels and the contact potential are that film's.", "check_against_measurements": {"summary": "The works were compared with published values for 30 pairs. The 6 pairs of solid elements, whose values rest on estimated surface energies, were 0.27 J/m² off (root mean square), but the 24 of a metal on a carbide, nitride or boride, mostly measured as liquid drops and then raised by 28% (the median by which the solid metals' calculated surface energies exceed their liquids' measured surface tensions), were 1.3 J/m² too high on average, and their differences hardly beat predicting none (1.15 against 1.26 J/m²). The work functions of 41 faces, nearly all of elements, were 0.31 eV off, and 0.11 eV too low on average. Works between other compounds, and the distance, are unchecked. About a fifth of the library was added after this comparison: most of its magnets, ordered alloys and semimetals, every crystal of over 24 atoms, and those with Pr, Nd or a noble gas.", "properties": {"work of separation": {"bar": "missed, with an error in a change of 1.18 J/m², against a bar of 0.45 and 1.44 for predicting no change", "least_change_taken_as_resolved": "1.45 J/m²"}, "contact potential": {"bar": "missed, with an error in a change of 0.41 eV, against a bar of 0.30 and 0.82 for predicting no change", "least_change_taken_as_resolved": "0.45 eV"}}}, "warnings": ["Nothing tests how far the two crystals would react in time, or whether this interface could be grown. Other faces, endings or oxygen contents can give very different values."], "caution": "Some of these results are doubtful; see the notes after them.", "substrate": {"formula": "PtTe2", "space_group": "P-3m1", "lattice_lengths_A": [4.042, 4.042, 5.304], "face": "(0001)", "cells_in_the_ending": 1, "outer_planes_before_relaxing": "Te, Pt at 1.4 Å, Te at 2.7 Å", "on_the_relaxed_bare_face": "each element's outermost atom lies at a depth of 0.0 Å for Te and 1.4 Å for Pt", "bare_work_function_eV": 4.48}, "film": {"formula": "Pt2Ge3", "space_group": "Pnma", "lattice_lengths_A": [16.372, 3.434, 6.205], "face": "(100)", "cells_in_the_ending": 1, "outer_planes_before_relaxing": "Pt, Ge at 1.0 Å, Ge at 1.6 Å, Pt at 2.6 Å", "on_the_relaxed_bare_face": "each element's outermost atom lies at a depth of 0.0 Å for Pt and 0.3 Å for Ge", "note": "The lattice lengths are the unstrained crystal's, and the bare levels the strained film's.", "bare_work_function_eV": 4.62}, "fit": "2 cells of Pt₂Ge₃(100) on 3 of PtTe₂(0001), with [011] along [1-100], in 42.5 Å² and 67 atoms; the film is strained by +1.9% and −2.3% in the plane and +0.4% along its normal", "values": {"work_of_separation_J_per_m2": 1.0, "shortest_distance_across_A": 2.7, "contact_potential_eV": 0.14}, "standard_errors": {}, "definitions": {"work_of_separation_J_per_m2": "The energy to part the interface into two relaxed slabs, with the film still strained.", "shortest_distance_across_A": "The shortest distance between an atom of the substrate and one of the film.", "contact_potential_eV": "The film's work function less the substrate's, on the bare faces that join."}, "search": ["the learned potential PET-MAD, with D3's dispersion, relaxed 32 placings of 2 pairs of endings, and has a work of separation of 1.24 J/m² for this one, against its own bare slabs", "PtTe₂ ends, before relaxing and in one cell of its face, in Te, Pt at 1.4 Å, Te at 2.7 Å", "Pt₂Ge₃ ends, before relaxing and in one cell of its face, in Pt, Ge at 1.0 Å, Ge at 1.6 Å, Pt at 2.6 Å"], "other_endings": ["with Pt₂Ge₃ ending in Ge, Ge at 0.7 Å, Pt₂ at 1.8 Å, Ge at 3.0 Å, the search's own cells rank 0.44 J/m² behind in the same DFT, and that pair was taken no further"], "bonding": "shortest distance across 2.70 Å (Pt–Te, the film's atom first); contacts within 1.17 times their covalent radii and 0.7 Å of both atoms' shortest: Pt–Te 9.4 per nm² at 2.70–2.93 Å", "structure": {"cell_A": [[0.0, 7.002, 0.0], [-6.064, -3.501, 0.0], [0.0, 0.0, 44.8]], "symbols": "Te Pt Te Te Pt Te Te Pt Te Te Pt Te Te Pt Te Te Pt Te Te Pt Te Te Pt Te Te Pt Te Ge Ge Pt Pt Ge Ge Pt Ge Ge Pt Ge Ge Pt Pt Ge Ge Pt Ge Ge Pt Ge Ge Pt Pt Ge Ge Pt Ge Ge Pt Ge Ge Pt Pt Ge Ge Pt Ge Ge Pt", "substrate_atoms": 27, "positions_from_the_learned_potential_A": [[-2.03, 1.16, 7.1], [-4.05, -0.0, 8.48], [-4.05, 2.33, 9.84], [-2.02, 1.17, 12.49], [-4.04, -0.0, 13.85], [-4.04, 2.33, 15.21], [-1.96, 1.24, 17.8], [-4.01, -0.0, 19.08], [-4.16, 2.25, 20.48], [-4.05, 4.66, 7.1], [-0.0, 7.0, 8.48], [-0.0, 2.33, 9.84], [-4.04, -2.33, 12.49], [0.0, 0.0, 13.85], [-0.0, 2.33, 15.21], [-3.98, 4.67, 17.8], [-6.05, -3.47, 19.09], [-5.99, -1.17, 20.69], [-0.0, 4.66, 7.1], [-2.02, 3.5, 8.48], [-2.03, 5.83, 9.84], [-6.06, 1.17, 12.49], [-2.02, 3.5, 13.85], [-2.02, 5.83, 15.21], [-6.04, 1.17, 17.75], [-1.96, 3.53, 19.2], [-2.0, -1.11, 20.55], [-4.35, -0.9, 37.7], [-1.36, 4.43, 37.02], [-2.52, -0.56, 35.95], [-2.18, 2.36, 35.82], [-3.31, 4.3, 34.74], [-0.36, 2.69, 34.08], [-2.22, -1.08, 33.07], [-1.1, 3.97, 32.06], [-4.13, -1.28, 31.5], [-2.22, 2.43, 30.47], [-3.39, 4.46, 29.49], [-0.28, 2.56, 28.84], [-2.18, -1.14, 27.78], [-2.51, 2.89, 27.58], [-4.42, -0.75, 26.59], [-1.35, 4.34, 25.92], [-2.64, -0.73, 24.83], [-0.57, 3.06, 24.01], [-3.57, 4.78, 23.08], [-2.25, 2.83, 22.31], [-1.31, 0.85, 37.7], [-4.39, 2.68, 37.02], [-5.55, -2.31, 35.95], [-5.22, 0.61, 35.82], [-0.27, 6.05, 34.74], [-3.39, 0.94, 34.08], [-5.26, -2.83, 33.07], [-4.13, 2.22, 32.06], [-1.1, 0.47, 31.5], [-5.25, 0.68, 30.47], [-0.36, 6.21, 29.49], [-3.31, 0.81, 28.84], [-5.21, -2.89, 27.78], [-5.53, 1.22, 27.56], [-1.36, 0.93, 26.41], [-4.27, 2.57, 25.83], [-5.32, -2.33, 24.86], [-3.57, 1.34, 23.75], [-0.53, 6.5, 23.59], [-5.64, 1.1, 22.45]], "relaxed_positions_A": [[-2.03, 1.16, 7.1], [-4.05, -0.0, 8.48], [-4.05, 2.33, 9.84], [-2.02, 1.17, 12.49], [-4.04, 0.0, 13.85], [-4.04, 2.33, 15.21], [-2.01, 1.25, 17.78], [-4.05, 0.03, 19.04], [-4.21, 2.27, 20.46], [-4.05, 4.66, 7.1], [-0.0, 7.0, 8.48], [-0.0, 2.33, 9.84], [-4.04, -2.33, 12.49], [0.0, 0.0, 13.85], [0.0, 2.33, 15.21], [-3.99, 4.7, 17.77], [-6.08, -3.45, 19.05], [-6.02, -1.12, 20.62], [-0.0, 4.66, 7.1], [-2.02, 3.5, 8.48], [-2.03, 5.83, 9.84], [-6.06, 1.17, 12.49], [-2.02, 3.5, 13.85], [-2.02, 5.83, 15.21], [-6.09, 1.19, 17.73], [-2.0, 3.56, 19.18], [-2.02, -1.06, 20.55], [-4.31, -0.94, 37.72], [-1.33, 4.38, 37.04], [-2.49, -0.6, 35.97], [-2.15, 2.31, 35.84], [-3.27, 4.25, 34.76], [-0.33, 2.65, 34.1], [-2.19, -1.13, 33.09], [-1.06, 3.92, 32.07], [-4.1, -1.33, 31.52], [-2.19, 2.38, 30.49], [-3.36, 4.42, 29.51], [-0.24, 2.52, 28.85], [-2.15, -1.18, 27.8], [-2.48, 2.85, 27.6], [-4.4, -0.79, 26.62], [-1.31, 4.29, 25.92], [-2.58, -0.78, 24.87], [-0.55, 3.0, 23.98], [-3.5, 4.73, 23.11], [-2.31, 2.73, 22.33], [-1.28, 0.81, 37.72], [-4.36, 2.63, 37.04], [-5.52, -2.36, 35.97], [-5.18, 0.56, 35.84], [-0.24, 6.0, 34.76], [-3.36, 0.9, 34.1], [-5.22, -2.88, 33.09], [-4.1, 2.17, 32.07], [-1.06, 0.42, 31.52], [-5.22, 0.63, 30.49], [-0.32, 6.17, 29.51], [-3.27, 0.77, 28.85], [-5.18, -2.93, 27.8], [-5.5, 1.18, 27.57], [-1.33, 0.9, 26.44], [-4.25, 2.55, 25.84], [-5.29, -2.36, 24.86], [-3.56, 1.24, 23.82], [-0.52, 6.5, 23.52], [-5.59, 1.06, 22.46]], "largest_force_eV_per_A": 0.05}, "notes_on_the_results": {"warnings": ["Alone, the slab of Pt₂Ge₃ has rearranged, moving an atom of Pt by 1.9 Å. Its bare levels are that slab's, and the work is measured against it.", "The joined cell is the search's own, and wasn't started again from the lower bare film, so it may not be the lowest. A lower one would have a higher work, and could have another line-up and dipole.", "The comparison with measurements had each search's own bare slabs and joined cell, so it doesn't test a work that is found this way."]}, "run_times": ["structure search with the learned potential PET-MAD and D3 (67 atoms): 129 s on 16 vCPUs (AMD EPYC).", "r²SCAN+rVV10 relaxation of a slab in our DFT code, 5 runs (27 to 67 atoms): 38 to 259 s each on 16 vCPUs (AMD EPYC).", "r²SCAN+rVV10 single point of a slab in our DFT code, 5 runs (27 to 67 atoms): 65 to 282 s each on 16 vCPUs (Intel Xeon).", "r²SCAN+rVV10 relaxation of the film that starts from the table's slab in our DFT code (40 atoms): 224 s on 16 vCPUs (Intel Xeon).", "r²SCAN+rVV10 single point of the film that starts from the table's slab in our DFT code (40 atoms): 71 s on 16 vCPUs (Intel Xeon)."]}